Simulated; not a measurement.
{"formula": "BaCrPdAs2", "space_group": "I-4m2", "property": "Bader charges", "method": {"name": "r²SCAN, with Bader's analysis of the density", "program": "our DFT code", "known_error": "In our tests on over 100 crystals, our DFT code's and VASP's mean charges of an element differed by 0.01 e in the median, and by about 0.3 e at most, in perchlorates, where our DFT code's match a calculation with all the electrons."}, "notes": ["A Bader charge is not an oxidation state: in a salt it's usually smaller, and in an alloy it also counts how the atoms share the space.", "Our own script averages the atoms' charges, and gives any maximum of the density on a bond between two like atoms of a non-metal or metalloid to those atoms.", "Electrons between the atoms, as in an electride, count as an atom's unless the density has a maximum there.", "The remaining notes are on the crystal's structure and ground state.", "r²SCAN can give a metal moments that are too large, or that the real one lacks, and can choose the wrong order."], "caution": "The crystal's structure or ground state is in some doubt; see the notes after the results.", "values": {"mean_charges_e": {"Ba": 1.35, "Cr": 0.9, "Pd": -0.4, "As": -0.93}, "mean_basin_volumes_Å3": {"Ba": 26.9, "Cr": 13.0, "Pd": 20.2, "As": 26.2}}, "structure": {"cell": {"a": 4.174, "c": 12.932}, "sites": [["Ba", "2a", 0, 0, 0], ["Cr", "2c", 0, 0.5, 0.25], ["Pd", "2d", 0, 0.5, 0.75], ["As", "4e", 0, 0, 0.3582]], "relaxed_in": "r²SCAN", "starting_structure": "a calculated one, made by putting other elements into a structure from the Materials Project or the Crystallography Open Database and relaxing it with the learned potential PET-OMat"}, "ground_state": {"method": "r²SCAN", "program": "our DFT code", "energy_above_hull_meV_per_atom": 0, "magnetic_order": "antiferromagnetic"}, "notes_on_the_results": {"notes": ["The remaining notes are on the crystal's structure and ground state.", "Against the structure on which the magnetic orders were first compared, the lowest one's relaxation strains the crystal by up to 2.7%."]}, "run_times": {"this_property": ["Our DFT code, r²SCAN single point with Bader charges (10 atoms, 392 k-points, spin-polarised): 59 s on 16 vCPUs (AMD EPYC)."]}}